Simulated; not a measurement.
{"formula": "Fe8Zn", "space_group": "I4/mmm", "property": "magnetic moments under pressure", "method": {"name": "r²SCAN, from cells of slightly less and more volume with the shape and atoms relaxed, at 0 K", "program": "dft", "known_error": "In our tests of r²SCAN on three strongly magnetic metals, the net moment's fall with pressure was within 12% of the measured one in two of them, but three times too small in YFe₂, and in 29 crystals whose d ln m/d ln V was 1 or more, another meta-GGA found no magnetic order in half, and typically differed by a factor of two in the rest."}, "notes": ["The remaining notes are on the crystal's structure and ground state.", "r²SCAN puts the magnetic metals Cr, Fe and Co too low in energy beside many of their compounds, so one that has been made can seem unstable, most of all where that element is among its competing phases.", "r²SCAN can give a metal moments that are too large, or that the real one lacks, and can choose the wrong order."], "structure": {"cell": {"a": 8.53, "c": 2.95}, "sites": [["Fe", "8h", 0.3312, 0.3312, 0], ["Fe", "8i", 0.3338, 0, 0], ["Zn", "2a", 0, 0, 0]], "relaxed_in": "r²SCAN", "starting_structure": "a calculated one from the Alexandria database"}, "values": {"log_moment_slope_with_log_volume": 0.56, "hydrostatic_bulk_modulus_GPa": 164}, "ground_state": {"method": "r²SCAN", "program": "dft", "energy_above_hull_meV_per_atom": 14, "magnetic_order": "ferromagnetic"}, "notes_on_the_results": {"notes": ["With 2% less and more volume (steps of 0.02 in ln V), and the shape and atoms relaxed, in the same magnetic order, the pressure changes by +3.39 and −3.17 GPa, which is a bulk modulus of 164 GPa. Each 1% of volume changes a by 0.30% and c by 0.40%.", "The integral of the spin density's size, which is 2.65 μB per atom, changes by −1.17% when squeezed and by +1.07% when stretched, so d ln m/d ln V is 0.56. The net moment changes by −0.211 and +0.178 μB per formula unit."]}, "run_times": {"this_property": ["r²SCAN relaxation in a fixed cell, 7 runs (9 atoms, 768 k-points, spin-polarised): from 12 s (2 steps) to 18 s (3 steps) on 16 vCPUs (AMD EPYC), summing to 1.8 min."]}}